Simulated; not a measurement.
{"formula": "Co2RuGa3", "space_group": "P4/mmm", "property": "magnetic moments under pressure", "method": {"name": "r²SCAN, from cells of slightly less and more volume with the shape and atoms relaxed, at 0 K", "program": "dft", "known_error": "In our tests of r²SCAN on three strongly magnetic metals, the net moment's fall with pressure was within 12% of the measured one in two of them, but three times too small in YFe₂, and in 29 crystals whose d ln m/d ln V was 1 or more, another meta-GGA found no magnetic order in half, and typically differed by a factor of two in the rest."}, "notes": ["The remaining notes are on the crystal's structure and ground state.", "r²SCAN puts the magnetic metals Cr, Fe and Co too low in energy beside many of their compounds, so one that has been made can seem unstable, most of all where that element is among its competing phases.", "r²SCAN can give a metal moments that are too large, or that the real one lacks, and can choose the wrong order."], "caution": "The crystal's structure or ground state is in some doubt; see the notes after the results.", "values": {"log_moment_slope_with_log_volume": 4.75, "hydrostatic_bulk_modulus_GPa": 179}, "structure": {"cell": {"a": 2.935, "c": 8.608}, "sites": [["Co", "2g", 0, 0, 0.3404], ["Ru", "1a", 0, 0, 0], ["Ga", "1d", 0.5, 0.5, 0.5], ["Ga", "2h", 0.5, 0.5, 0.1749]], "relaxed_in": "r²SCAN", "starting_structure": "a calculated one from the Alexandria database"}, "ground_state": {"method": "r²SCAN", "program": "dft", "energy_above_hull_meV_per_atom": 51, "magnetic_order": "antiferromagnetic"}, "notes_on_the_results": {"notes": ["With 2% less and more volume (steps of 0.02 in ln V), and the shape and atoms relaxed, in the same magnetic order, the pressure changes by +3.78 and −3.36 GPa, which is a bulk modulus of 179 GPa. Each 1% of volume changes a by 0.37% and c by 0.27%.", "The integral of the spin density's size, which is 0.33 μB per atom, changes by −9.26% when squeezed and by +9.73% when stretched, so d ln m/d ln V is 4.75.", "The remaining notes are on the crystal's structure and ground state.", "In its magnetic order, a distortion strains the crystal by up to 1.2%, which is averaged out in the structure that is given."]}, "run_times": {"this_property": ["r²SCAN relaxation in a fixed cell, 6 runs (12 atoms, 576 k-points, spin-polarised): from 25 s (2 steps) to 93 s (4 steps) on 16 vCPUs, summing to 4.9 min."]}}